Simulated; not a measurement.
{"formula": "TlInS2", "space_group": "R-3m", "property": "phonon spectrum", "method": {"name": "harmonic phonons by finite displacements in r²SCAN", "program": "The DFT code for the forces and phonopy 4.13 for the interpolation, with our own scripts for the force constants and sums", "known_error": "In our tests of r²SCAN on insulators without moments, the highest optical frequency at Γ, without any longitudinal shift, was typically 1.3% from the measured one (91 crystals) and the entropy at 298 K 1.2% (62), with nine in ten within about 6 and 4%, but one soft polar mode was 30% too low."}, "notes": ["The force constants are from frozen waves at 8 distinct wavevectors, on a superlattice that is at least 15 Å across.", "The LO–TO splitting is from Born charges and ε∞ found by perturbation theory with r²SCAN.", "The optical frequencies at Γ are without the shift of the longitudinal modes.", "The sums over the modes are given whether or not the crystal survives to each temperature, and leave out anharmonicity and thermal expansion.", "An instability between the calculated wavevectors could be missed, as could a weak one to a uniform strain.", "The Debye temperature is that of a Debye spectrum with the same mean frequency, and can lie far from the usual one, which rests on the sound waves.", "The dispersion's lines are in the reciprocal axes of the conventional cell, and run from Γ up to the wave that doubles the primitive cell. A point with * is interpolated, which is least sure for the lowest branches, and can make a real mode imaginary. At ζ = 0 the longitudinal modes have their shift for that direction.", "Wavevectors q are in the reciprocal axes of the conventional cell.", "The vibrations are calculated without spin–orbit coupling, which can shift them with such heavy atoms.", "The remaining notes are on the crystal's structure and ground state.", "The measured crystal that matches it was made under high pressure, and may be only metastable at normal pressure."], "caution": "The crystal's structure or ground state is in some doubt; see the notes after the results.", "values": {"has_imaginary_modes": false, "highest_frequency_cm-1": 288, "optical_frequencies_at_gamma_cm-1": [43, 43, 55, 170, 170, 173, 173, 210, 280], "highest_longitudinal_frequency_at_gamma_cm-1": 285, "frequencies_at_zone_boundary_cm-1": {"q = (0, 1/2, 1)": [27, 36, 52, 76, 83, 148, 170, 195, 202, 210, 255, 274], "q = (0, 0, 3/2)": [29, 29, 43, 43, 70, 78, 156, 156, 185, 185, 279, 288], "q = (1/2, 0, 1/2)": [32, 36, 56, 77, 83, 142, 142, 149, 222, 238, 264, 270]}, "dispersion_cm-1": {"(ζ, 0, 0)": {"ζ = 0": [0, 0, 0, 43, 48, 55, 170, 173, 173, 210, 274, 280], "ζ = 3/8*": [32, 36, 52, 77, 77, 139, 146, 177, 220, 235, 253, 271], "ζ = 3/4": [27, 31, 39, 67, 67, 111, 166, 177, 198, 224, 252, 273], "ζ = 9/8*": [29, 32, 45, 51, 71, 73, 156, 183, 190, 195, 273, 277], "ζ = 3/2": [27, 36, 52, 76, 83, 148, 170, 195, 202, 210, 255, 274]}, "(ζ, ζ, 0)": {"ζ = 0": [0, 0, 0, 43, 48, 55, 170, 173, 173, 210, 274, 280], "ζ = 1/6*": [28, 35, 48, 70, 85, 114, 175, 190, 198, 231, 251, 272], "ζ = 1/4": [28, 41, 51, 72, 106, 132, 178, 195, 211, 234, 250, 267], "ζ = 1/3*": [27, 49, 49, 76, 123, 124, 164, 181, 214, 252, 255, 268], "ζ = 1/2": [27, 36, 52, 76, 83, 148, 170, 195, 202, 210, 255, 274]}, "(0, 0, ζ)": {"ζ = 0": [0, 0, 0, 43, 43, 104, 170, 170, 173, 173, 280, 285], "ζ = 3/8*": [11, 11, 20, 43, 43, 102, 166, 166, 177, 177, 279, 285], "ζ = 3/4*": [20, 20, 40, 43, 43, 96, 161, 161, 181, 181, 279, 286], "ζ = 9/8*": [27, 27, 43, 43, 58, 87, 158, 158, 184, 184, 279, 287], "ζ = 3/2": [29, 29, 43, 43, 70, 78, 156, 156, 185, 185, 279, 288]}}, "density_of_states": {"bin_width_cm-1": 20, "percent_of_modes": [0, 15, 11, 11, 5, 3, 4, 5, 8, 7, 8, 5, 6, 12, 0]}, "mean_frequency_cm-1": 141, "mean_frequency_by_element_cm-1": {"Tl": 41, "In": 112, "S": 205}, "debye_temperature_of_the_mean_frequency_K": 271, "widest_gap_cm-1": 0, "zero_point_energy_meV_per_atom": 26.2, "vibrational_free_energy_meV_per_atom": {"50 K": 24, "100 K": 17, "200 K": -9, "298 K": -47, "600 K": -206, "1000 K": -476}, "vibrational_entropy_J_per_K_mol_atoms": {"50 K": 8.5, "100 K": 18.2, "200 K": 32.1, "298 K": 41.4, "600 K": 58.3, "1000 K": 71.0}, "isochoric_heat_capacity_J_per_K_mol_atoms": {"50 K": 10.5, "100 K": 17.4, "200 K": 22.4, "298 K": 23.7, "600 K": 24.6, "1000 K": 24.8}, "isochoric_specific_heat_at_298_K_J_per_g_K": 0.247, "mean_on_site_force_constant_N_per_m": {"Tl": 24, "In": 105, "S": 86}, "rms_displacement_along_one_axis_at_298_K_Å": {"Tl": 0.166, "In": 0.101, "S": 0.103}, "rms_displacement_along_one_axis_at_0_K_Å": {"Tl": 0.047, "In": 0.041, "S": 0.055}, "rms_displacement_by_axis_at_298_K_Å": {"Tl": {"c": 0.194, "perpendicular to c": 0.15}, "In": {"c": 0.116, "perpendicular to c": 0.093}, "S": {"c": 0.108, "perpendicular to c": 0.1}}}, "structure": {"cell": {"a": 3.871, "c": 22.428}, "sites": [["Tl", "3a", 0, 0, 0], ["In", "3b", 0, 0, 0.5], ["S", "6c", 0, 0, 0.2307]], "relaxed_in": "r²SCAN", "starting_structure": "a measured one from the Crystallography Open Database"}, "ground_state": {"method": "r²SCAN", "program": "dft", "energy_above_hull_meV_per_atom": 0, "magnetic_order": "none"}, "notes_on_the_results": {"notes": ["The zone's boundary is listed only where a wave doubles the cell. The softest mode there has 99% of its kinetic energy on Tl, and moves the atoms mostly along c. Tl moves furthest.", "The spectrum has no gap wider than 6 cm⁻¹.", "The remaining notes are on the crystal's structure and ground state.", "Without spin–orbit coupling, a narrow gap in r²SCAN of a compound of Sb, Te, Hg or Tl can be too wide as well as too narrow."]}, "run_times": {"this_property": ["r²SCAN single point, 7 runs (4 atoms, 800 k-points): 9 to 34 s each on 4 vCPUs (AMD EPYC), summing to 3.3 min.", "r²SCAN single point, 27 runs: from 9 s (8 atoms, 400 k-points) to 33 s (16 atoms, 200 k-points) on 16 vCPUs (AMD EPYC), summing to 9.5 min.", "r²SCAN DFPT permittivity and Born charges with their ground state (4 atoms, 196 k-points, 784-point k-mesh for the density and further k-points of its own for the field's response): 41 s on 4 vCPUs (AMD EPYC).", "phonopy, phonon spectrum and thermal properties from given force constants (4 atoms): 2 s on 4 vCPUs (AMD EPYC).", "phonopy, phonon density of states from given force constants (4 atoms): 2 s on 4 vCPUs (AMD EPYC).", "phonopy, phonon dispersion from given force constants (4 atoms): 2 s on 4 vCPUs (AMD EPYC).", "Together these used 2.8 vCPU-hours."]}}